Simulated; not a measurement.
{"formula": "Tl2PtRh2Se6", "space_group": "C2/m", "property": "electric field gradients and quadrupole couplings", "method": {"name": "r²SCAN+rVV10", "program": "dft", "known_error": "In our tests on 74 crystals, 83 quadrupole couplings of various elements lay typically 10% from the measured ones, and within 25% four times in five, though small ones can be far off."}, "notes": ["The gradients are for atoms at rest. Vzz is the tensor's principal value of largest size. A site's number counts its element's sites in the structure's order.", "Spin–orbit coupling is left out, which can move the gradients at and beside Tl and Pt. In our tests it moved some heavy elements' by next to nothing, and Bi's in Bi₂Se₃ by over half.", "We haven't compared a gradient at Tl with measurement, so the known error doesn't cover it.", "The remaining notes are on the crystal's structure and ground state.", "Without spin–orbit coupling, a narrow gap in r²SCAN+rVV10 of a compound of Sb, Te, Hg or Tl can be too wide as well as too narrow."], "values": {"sites": {"Tl": {"Vzz_1e21_V_per_m2": -12.2, "asymmetry": 0.13}, "Pt": {"Vzz_1e21_V_per_m2": null}, "Rh": {"Vzz_1e21_V_per_m2": 3.53, "asymmetry": 0.33, "Vzz_axis": "at 61° to its shortest bond (to Se)"}, "Se1": {"Vzz_1e21_V_per_m2": 9.31, "asymmetry": 0.36}, "Se2": {"Vzz_1e21_V_per_m2": 11.5, "asymmetry": 0.45}}}, "structure": {"cell": {"a": 6.483, "b": 11.272, "c": 7.56, "beta": 106.92}, "sites": [["Tl", "4g", 0, 0.1664, 0], ["Pt", "2c", 0, 0, 0.5], ["Rh", "4h", 0, 0.3319, 0.5], ["Se", "4i", 0.2781, 0, 0.3246], ["Se", "8j", 0.2286, 0.1664, 0.6762]], "relaxed_in": "r²SCAN+rVV10", "starting_structure": "a calculated one from the Alexandria database"}, "ground_state": {"method": "r²SCAN+rVV10", "program": "dft", "energy_above_hull_meV_per_atom": 42, "magnetic_order": "none"}, "notes_on_the_results": {"notes": ["In 10²¹ V/m², Vzz comes out as +8.33 (asymmetry 0.27) at Pt. That isn't given as a value, since it's what is left of large parts that cancel, on which our codes have disagreed.", "By Löwdin's projections, Rh's d orbitals hold 8.15 electrons, and dxy + dx²−y² − (dxz + dyz)/2 − dz² is −0.03, with z along the axis of Vzz. These counts move charge from anions to cations, so they compare only between sites with like neighbours, and to about 0.03 electron. A positive imbalance makes Vzz more positive, but uneven p orbitals, which aren't counted, often outweigh it."]}, "run_times": {"this_property": ["r²SCAN+rVV10 single point with electric field gradients (11 atoms, 180 k-points): 22 s on 16 vCPUs (Intel Xeon).", "r²SCAN+rVV10 single point (11 atoms, 180 k-points): 18 s on 16 vCPUs (Intel Xeon).", "Together these used 11 vCPU-minutes."]}}